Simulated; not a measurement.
{"formula": "WRh8", "space_group": "I4/mmm", "property": "electric field gradients and quadrupole couplings", "method": {"name": "r²SCAN", "program": "dft", "known_error": "In our tests on 74 crystals, 83 quadrupole couplings of various elements lay typically 10% from the measured ones, and within 25% four times in five, though small ones can be far off."}, "notes": ["The gradients are for atoms at rest. Vzz is the tensor's principal value of largest size. A site's number counts its element's sites in the structure's order.", "Spin–orbit coupling is left out, which can move the gradients at and beside W. In our tests it moved some heavy elements' by next to nothing, and Bi's in Bi₂Se₃ by over half.", "We haven't compared a gradient at W with measurement, so the known error doesn't cover it."], "caution": "Some of these results are doubtful; see the notes after them.", "structure": {"cell": {"a": 8.101, "c": 3.814}, "sites": [["W", "2a", 0, 0, 0], ["Rh", "8h", 0.3375, 0.3375, 0], ["Rh", "8i", 0.3313, 0, 0]], "relaxed_in": "r²SCAN", "starting_structure": "a calculated one, made by putting other elements into a structure from the Materials Project or the Crystallography Open Database and relaxing it with the learned potential PET-OMat"}, "values": {"sites": {"W": {"Vzz_1e21_V_per_m2": -2.09, "asymmetry": 0.0}, "Rh1": {"Vzz_1e21_V_per_m2": -1.09, "asymmetry": 0.8, "Vzz_axis": "at right angles to c"}, "Rh2": {"Vzz_1e21_V_per_m2": 0.9, "asymmetry": 0.19, "Vzz_axis": "at right angles to c (towards a neighbouring Rh)"}}}, "ground_state": {"method": "r²SCAN", "program": "dft", "energy_above_hull_meV_per_atom": 0, "magnetic_order": "none"}, "notes_on_the_results": {"notes": ["By Löwdin's projections, Rh1's d orbitals hold 8.18 electrons, and dxy + dx²−y² − (dxz + dyz)/2 − dz² is +0.03, with z along the axis of Vzz; Rh2's d orbitals hold 8.19 electrons, and dxy + dx²−y² − (dxz + dyz)/2 − dz² is +0.01, with z along the axis of Vzz. These counts move charge from anions to cations, so they compare only between sites with like neighbours, and to about 0.03 electron. A positive imbalance makes Vzz more positive, but uneven p orbitals, which aren't counted, often outweigh it.", "At W, a coarser mesh of k-points may change the gradient by up to a quarter, or by 0.04 × 10²¹ V/m² where it is small."]}, "run_times": {"this_property": ["r²SCAN single point with electric field gradients (9 atoms, 3,000 k-points): 16 s on 16 vCPUs (AMD EPYC).", "r²SCAN single point with electric field gradients (9 atoms, 1,536 k-points): 28 s on 4 vCPUs (AMD EPYC).", "r²SCAN single point (9 atoms, 648 k-points): 21 s on 4 vCPUs (AMD EPYC).", "Together these used 7.5 vCPU-minutes."]}}